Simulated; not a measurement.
{"formula": "BaVO3", "space_group": "P1", "property": "a calculation that gave no result", "of": {"calculation": "the phonons' Boltzmann equation", "settings": {"functional": "r2SCAN+U", "temperature": 300, "grain": 100}}, "method": {"name": "the phonons' Boltzmann equation, for the crystal as relaxed in r²SCAN+U (U = 1 eV on V)", "program": "dft"}, "notes": ["The remaining notes are on the crystal's structure and ground state.", "In our tests on oxides, the gap in r²SCAN with a U missed measured ones by 0.5 eV on average, and was about as often too wide as too narrow.", "r²SCAN+U can choose the wrong magnetic order, or give one to a crystal that really has none.", "With a U, an order of the d orbitals can distort a crystal far more than it really does."], "caution": "The crystal's structure or ground state is in some doubt; see the notes after the results.", "structure": {"cell": {"a": 5.679, "b": 5.693, "c": 11.625, "alpha": 89.04, "beta": 89.88, "gamma": 60.17}, "sites": [["Ba", "1a", 0, 0, 0], ["Ba", "1a", 0.017, 0.9944, 0.3892], ["Ba", "1a", 0.3292, 0.3336, 0.7924], ["Ba", "1a", 0.6634, 0.6662, 0.5864], ["Ba", "1a", 0.6816, 0.6683, 0.1974], ["V", "1a", 0.0009, 0.9956, 0.7034], ["V", "1a", 0.3218, 0.3363, 0.5157], ["V", "1a", 0.3272, 0.332, 0.0689], ["V", "1a", 0.3725, 0.3291, 0.292], ["V", "1a", 0.6631, 0.6657, 0.8875], ["O", "1a", 0.0514, 0.4766, 0.3988], ["O", "1a", 0.1542, 0.1665, 0.5981], ["O", "1a", 0.1637, 0.6668, 0.596], ["O", "1a", 0.1881, 0.6303, 0.1944], ["O", "1a", 0.1985, 0.186, 0.1873], ["O", "1a", 0.3272, 0.8357, 0.7931], ["O", "1a", 0.4858, 0.0326, 0.39], ["O", "1a", 0.4935, 0.4914, 0.9963], ["O", "1a", 0.4949, 0.4861, 0.3892], ["O", "1a", 0.4972, 0.9987, 0.9884], ["O", "1a", 0.6475, 0.1753, 0.5876], ["O", "1a", 0.6521, 0.1781, 0.1955], ["O", "1a", 0.8286, 0.334, 0.792], ["O", "1a", 0.8334, 0.8476, 0.7839], ["O", "1a", 0.9962, 0.5007, 0.9869]], "relaxed_in": "r²SCAN+U (U = 1 eV on V)", "starting_structure": "a calculated one from the Materials Project"}, "ground_state": {"method": "r²SCAN+U", "program": "dft", "energy_above_hull_meV_per_atom": 63, "magnetic_order": "antiferromagnetic"}, "notes_on_the_results": {"notes": ["The conductivity isn't settled, since in 1 of the first 2 pairs of displaced supercells the electrons settled with other magnetic moments than the crystal's at rest.", "The remaining notes are on the crystal's structure and ground state.", "The crystal's relaxation began in space group P-3m1 with 25 atoms in the primitive cell, and didn't keep that symmetry.", "The lowest calculated mixture of competing phases rests on the fitted energy of V, with which that metal's compounds are usually off by 0.1 eV for each of its atoms, and seldom by over 0.3. Alloys and other metal-rich compounds of V are left out in r²SCAN+U, and one of them might lower the mixture."]}, "run_times": {"this_calculation": ["Drawing of randomly displaced supercells: 17 s on 4 vCPUs (AMD EPYC).", "r²SCAN+U single point, 4 runs (spin-polarised): from 3.3 min (150 atoms, 2×2×2 k-mesh) to 28 min (250 atoms, 4 k-points) on 16 vCPUs (AMD EPYC), summing to 43 min.", "Together these used 12 vCPU-hours."]}}